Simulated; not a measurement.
{"formula": "Hf2Ti3As2", "space_group": "C2/m", "property": "magnetic ground state among collinear orders", "method": {"name": "r²SCAN", "program": "dft", "known_error": "On metals with no moment on V to Ni or in an f shell in our tests, it told rightly whether a magnet has a net moment or is an antiferromagnet in 4 of 7, gave moments to 7 of 18 that have no magnetic order, and made weak magnets' moments several times too large. Its competing phases and elements may have used any of our builds. Put on one zero, their energies agreed within 0.13 meV per atom in nine of ten, but about one magnetic run in fifty ended in another state."}, "notes": ["The moments are spins alone, and a site's is that within a sphere whose radius is about 0.4 of its atom's shortest bond.", "A label such as Ti1 counts that element's sites, in the structure's order.", "The values with spin–orbit coupling rest on a further run, with no atom moved and the spins started along c. All the others leave it out.", "r²SCAN can give a metal moments that are too large, or that the real one lacks, and can choose the wrong order."], "caution": "Some of these results are doubtful; see the notes after them.", "structure": {"cell": {"a": 10.097, "b": 3.632, "c": 7.22, "beta": 111.03}, "sites": [["Hf", "4i", 0.3655, 0, 0.2049], ["Ti", "2a", 0, 0, 0], ["Ti", "4i", 0.1239, 0, 0.4484], ["As", "4i", 0.3382, 0, 0.7863]], "relaxed_in": "r²SCAN", "starting_structure": "a calculated one from the Alexandria database"}, "values": {"magnetic_order": "antiferromagnetic", "kind_of_order_is_decided_in_this_method": true, "net_moment_μB_per_formula_unit": 0.0, "site_moments_μB": {"Ti1": [0.53, -0.53], "Ti2": [0.22, -0.22]}, "with_spin_orbit": {"sizes_of_spin_moments_μB": {"Ti": {"from": 0.22, "to": 0.52}}}, "without_it_on_the_same_k_points": {"sizes_of_spin_moments_μB": {"Ti": {"from": 0.22, "to": 0.52}}}, "list_of_orders": [{"order": "the ground state's order (spins opposed in all of the Ti2–Ti2 pairs at 2.85 Å, half at 3.00 Å, all of the Ti1–Ti1 pairs at 3.63 Å, half at 5.36 Å and all at 7.21 Å)", "energy_meV_per_magnetic_atom": -12.1}, {"order": "parallel spins (0.4 μB on only 1/3 of the Ti)", "energy_meV_per_magnetic_atom": 0}, {"order": "spins opposed in none of the Ti2–Ti2 pairs at 2.85 Å, all at 3.00 Å, none of the Ti1–Ti1 pairs at 3.63 Å, all at 5.36 Å and none at 7.21 Å", "energy_meV_per_magnetic_atom": 0.8}]}, "ground_state": {"method": "r²SCAN", "program": "dft", "energy_above_hull_meV_per_atom": 74}, "notes_on_the_results": {"notes": ["By their coarse meshes of k-points, the list's energies can be several meV off.", "Spins are opposed in all of the Ti1–Ti1 pairs at 3.63 Å. The spins form alternating (1 1 −1) layers, 3.2 Å apart.", "This is the lowest state found from seven collinear starts. The list's distances and energies, per magnetic atom, are from rougher runs with fewer k-points, on the structure relaxed from parallel spins. With the two compared states relaxed and with the full k-points, this state lies 11.3 meV per magnetic atom below parallel spins. The list leaves out further states, from +12.4 up. The atoms that count as magnetic here are 1/3 of the Ti."]}}